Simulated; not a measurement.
{"formula": "Zn3MnTe4", "space_group": "P-43m", "property": "magnetic ground state among collinear orders", "method": {"name": "r²SCAN+rVV10", "program": "dft", "known_error": "On insulators without a U in our tests, it told rightly whether a magnet has a net moment or is an antiferromagnet in 124 of 135, missed measured ordered moments by 0.4 μB on average, and gave an order to 9 of 22 that really have none. Its competing phases and elements may have used one too. Put on one zero, their energies agreed within 0.13 meV per atom in nine of ten, but about one magnetic run in fifty ended in another state."}, "notes": ["The moments are spins alone, and a site's is that within a sphere whose radius is about 0.4 of its atom's shortest bond.", "The values with spin–orbit coupling rest on a further run, with no atom moved and the spins started along c. All the others leave it out.", "Without a U, the gap in r²SCAN+rVV10 of a compound with moments on an open d shell can be several times too narrow.", "With spin–orbit coupling a gap in r²SCAN+rVV10 is usually too narrow, so it needn't be nearer the real one than the gap without."], "caution": "Some of these results are doubtful; see the notes after them.", "values": {"magnetic_order": "antiferromagnetic", "kind_of_order_is_decided_in_this_method": true, "net_moment_μB_per_formula_unit": 0.0, "site_moments_μB": {"Mn": [4.34, -4.34]}, "with_spin_orbit": {"sizes_of_spin_moments_μB": {"Mn": 4.34}}, "without_it_on_the_same_k_points": {"sizes_of_spin_moments_μB": {"Mn": 4.34}}, "list_of_orders": [{"order": "the ground state's order (spins opposed in 2/3 of the Mn–Mn pairs at 6.14 Å)", "energy_meV_per_magnetic_atom": -15.4}, {"order": "spins opposed in 1/3 of the Mn–Mn pairs at 6.14 Å", "energy_meV_per_magnetic_atom": -14.9}, {"order": "spins opposed in all of the Mn–Mn pairs at 6.14 Å", "energy_meV_per_magnetic_atom": -2.7}, {"order": "parallel spins", "energy_meV_per_magnetic_atom": 0}]}, "structure": {"cell": {"a": 6.137}, "sites": [["Zn", "3c", 0, 0.5, 0.5], ["Mn", "1a", 0, 0, 0], ["Te", "4e", 0.2541, 0.2541, 0.2541]], "relaxed_in": "r²SCAN+rVV10", "starting_structure": "a calculated one, made by putting other elements into a structure from the Materials Project or the Crystallography Open Database and relaxing it with the learned potential PET-OMat"}, "ground_state": {"method": "r²SCAN+rVV10", "program": "dft", "energy_above_hull_meV_per_atom": 18}, "notes_on_the_results": {"notes": ["By their coarse meshes of k-points, the list's energies can be several meV off.", "Spins are opposed in 2/3 of the Mn–Mn pairs at 6.14 Å and in 2/3 at 8.68 Å. The spins form alternating (110) layers, 4.3 Å apart. With its spins parallel, the net moment is 5.00 μB per formula unit, which counts the spin outside the spheres too.", "This is the lowest state found from four collinear starts. The list's distances and energies, per Mn, are from rougher runs with fewer k-points, on the structure relaxed from parallel spins. With the full k-points, and relaxed only where that promised a gain, this state lies 12.9 meV per Mn below parallel spins. Relaxing this order promised next to no gain, so its structure is the one to which the parallel start relaxed."]}}